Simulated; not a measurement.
{"formula": "CsTlNiI4", "space_group": "P2_1/m", "property": "Bader charges", "method": {"name": "r²SCAN+U+rVV10 (U = 2.4 eV on Ni), with Bader's analysis of the density", "program": "our DFT code", "known_error": "In our tests on over 100 crystals, our DFT code's and VASP's mean charges of an element differed by 0.01 e in the median, and by about 0.3 e at most, in perchlorates, where our DFT code's match a calculation with all the electrons."}, "notes": ["Sites are numbered by element in the order of the structure's list, and are given only where an element's atoms differ by 0.05 e or more.", "A Bader charge is not an oxidation state: in a salt it's usually smaller, and in an alloy it also counts how the atoms share the space.", "Our own script averages the atoms' charges, and gives any maximum of the density on a bond between two like atoms of a non-metal or metalloid to those atoms.", "The values leave out spin–orbit coupling.", "The remaining notes are on the crystal's structure and ground state.", "In our tests on five chlorides and bromides, the gap in r²SCAN with a U was up to 1.5 eV too narrow.", "With spin–orbit coupling a gap in r²SCAN+U+rVV10 is usually too narrow, so it needn't be nearer the real one than the gap without.", "r²SCAN+U+rVV10 can choose the wrong magnetic order, or give one to a crystal that really has none."], "caution": "The crystal's structure or ground state is in some doubt; see the notes after the results.", "values": {"mean_charges_e": {"Cs": 0.83, "Tl": 0.63, "Ni": 0.74, "I": -0.55}, "charges_of_unlike_sites_e": {"I1": -0.55, "I2": -0.59, "I3": -0.54}, "mean_basin_volumes_Å3": {"Cs": 40.6, "Tl": 32.4, "Ni": 14.8, "I": 48.7}}, "structure": {"cell": {"a": 6.982, "b": 7.937, "c": 10.483, "beta": 103.41}, "sites": [["Cs", "2e", 0.2044, 0.25, 0.4209], ["Tl", "2e", 0.6509, 0.25, 0.9638], ["Ni", "2e", 0.0986, 0.25, 0.8032], ["I", "2e", 0.1714, 0.25, 0.056], ["I", "2e", 0.7671, 0.25, 0.6334], ["I", "4f", 0.2918, -0.0067, 0.7469]], "relaxed_in": "r²SCAN+U+rVV10 (U = 2.4 eV on Ni)", "starting_structure": "a calculated one from the Alexandria database"}, "ground_state": {"method": "r²SCAN+U+rVV10", "program": "our DFT code", "energy_above_hull_meV_per_atom": 31, "magnetic_order": "antiferromagnetic"}, "notes_on_the_results": {"notes": ["The remaining notes are on the crystal's structure and ground state.", "The ground state's band edges weren't searched for again with spin–orbit coupling, so its gap with that may be too wide."]}, "run_times": {"this_property": ["Our DFT code, r²SCAN+U+rVV10 single point with Bader charges (28 atoms, 40 k-points, spin-polarised): 4.5 min on 16 vCPUs (Intel Xeon)."]}}